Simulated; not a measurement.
{"formula": "CaZn9Al2", "space_group": "I4_1/amd", "property": "relaxed structure and formation energy", "method": {"name": "r²SCAN", "program": "dft", "known_error": "On alloys and other crystals with few anions or none in our tests, it missed measured formation enthalpies by 0.05 eV per atom and volumes by 1.5% on average. Its competing phases and elements may have used any of our builds. Put on one zero, their energies agreed within 0.13 meV per atom in nine of ten, but about one magnetic run in fifty ended in another state."}, "notes": ["A learned potential took the relaxation's first steps, and DFT finished it. No distortion of lower symmetry was looked for, except any that an order of spins or orbitals brings, so the crystal may be unstable against one.", "The hull is built from a list of measured and predicted phases of these elements, in the same method. Most of those were relaxed by a learned potential and then loosely by DFT, which in a few left the potential's cell as it was.", "The states at the Fermi level are averaged over about 0.1 eV.", "A label such as Zn1 counts that element's sites, in the structure's order.", "The formation energy is relative to fcc Ca, hcp Zn and fcc Al.", "Our list of phases has no other structure of this formula, so none was compared."], "structure": {"origin_choice": 2, "cell": {"a": 10.519, "c": 6.95}, "sites": [["Ca", "4a", 0, 0.75, 0.125], ["Zn", "4b", 0, 0.25, 0.375], ["Zn", "32i", 0.1217, 0.0433, 0.1747], ["Al", "8d", 0, 0, 0.5]], "relaxed_in": "r²SCAN", "before_relaxation": {"source": "a calculated one from the Alexandria database", "space_group": "I4_1/amd", "origin_choice": 2, "cell": {"a": 10.685, "c": 7.026}, "sites": [["Ca", "4a", 0, 0.75, 0.125], ["Zn", "4b", 0, 0.25, 0.375], ["Zn", "32i", 0.121, 0.044, 0.1737], ["Al", "8d", 0, 0, 0.5]]}}, "values": {"formation_energy_eV_per_atom": -0.156, "energy_above_hull_meV_per_atom": 39, "cohesive_energy_eV_per_atom": 2.03, "band_gap_eV": 0.0, "states_at_fermi_level_per_eV_per_atom": 0.27, "unenhanced_sommerfeld_coefficient_mJ_per_K2_per_mol_of_atoms": 0.63, "density_g_per_cm3": 5.89, "volume_Å3_per_atom": 16.02, "magnetic_order": "none", "dimensions_of_bonding": 3, "is_polar": false, "nearest_neighbours_Å": {"Zn–Zn": 2.56, "Zn–Al": 2.61, "Ca–Zn": 3.27}, "neighbours": {"Ca": "18 Zn (8 at 3.27, 8 at 3.36 and 2 at 3.48 Å) and 4 Al at 3.70 Å", "Zn1": "4 Al at 2.77 Å, 8 Zn at 2.88 Å and 2 Ca at 3.48 Å", "Zn2": "8 Zn at 2.56 to 3.06 Å, 2 Al at 2.61 and 2.64 Å and 2 Ca at 3.27 and 3.36 Å", "Al": "10 Zn (4 at 2.61, 4 at 2.64 and 2 at 2.77 Å) and 2 Ca at 3.70 Å"}, "lowest_mixture_of_other_formulas": [{"formula": "Ca4Zn51", "space_group": "R-3", "share_of_atoms": 0.746, "formation_energy_eV_per_atom": -0.196, "structure_is_from": "the Materials Project"}, {"formula": "CaZn2Al2", "space_group": "I4/mmm", "share_of_atoms": 0.145, "formation_energy_eV_per_atom": -0.338, "structure_is_from": "the Materials Project"}, {"formula": "Al", "share_of_atoms": 0.108}], "energy_above_that_mixture_meV_per_atom": 39}, "notes_on_the_results": {"notes": ["No lower state came from starting with parallel spins."]}, "run_times": {"relaxation_and_ground_state": ["The learned potential PET-MAD, first guess at the structure, which DFT may not use (24 atoms): 11 s on 4 vCPUs (AMD EPYC).", "r²SCAN single point, 2 runs (24 atoms): 31 s (32 k-points, spin-polarised) and 45 s (96 k-points, light settings) on 4 vCPUs (Intel Xeon).", "r²SCAN single point, 3 runs (24 atoms): from 11 s to 15 s (both of those: 96 k-points, spin-polarised, light settings) on 16 vCPUs (Intel Xeon), summing to 39 s.", "r²SCAN relaxation (24 atoms, 96 k-points, 5 steps): 17 s on 16 vCPUs (Intel Xeon).", "r²SCAN single point with band energies (24 atoms, 160 k-points, bands at 81 k-points): 45 s on 16 vCPUs (Intel Xeon).", "Together these used 33 vCPU-minutes."]}}